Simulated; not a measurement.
{"formula": "Sc3IrGa3Ge2", "space_group": "P-62m", "property": "Bader charges", "method": {"name": "r²SCAN, with Bader's analysis of the density", "program": "our DFT code", "known_error": "In our tests on over 100 crystals, our DFT code's and VASP's mean charges of an element differed by 0.01 e in the median, and by about 0.3 e at most, in perchlorates, where our DFT code's match a calculation with all the electrons."}, "notes": ["A Bader charge is not an oxidation state: in a salt it's usually smaller, and in an alloy it also counts how the atoms share the space.", "Our own script averages the atoms' charges, and gives any maximum of the density on a bond between two like atoms of a non-metal or metalloid to those atoms.", "Electrons between the atoms, as in an electride, count as an atom's unless the density has a maximum there.", "The values leave out spin–orbit coupling."], "values": {"mean_charges_e": {"Sc": 1.54, "Ir": -1.83, "Ga": 0.1, "Ge": -1.55}, "mean_basin_volumes_Å3": {"Sc": 11.5, "Ir": 24.3, "Ga": 15.7, "Ge": 25.0}}, "structure": {"cell": {"a": 6.672, "c": 4.049}, "sites": [["Sc", "3f", 0.4116, 0, 0], ["Ir", "1a", 0, 0, 0], ["Ga", "3g", 0.7598, 0, 0.5], ["Ge", "2d", "1/3", "2/3", 0.5]], "relaxed_in": "r²SCAN", "starting_structure": "a calculated one from the Alexandria database"}, "ground_state": {"method": "r²SCAN", "program": "our DFT code", "energy_above_hull_meV_per_atom": 0, "magnetic_order": "none"}, "run_times": {"this_property": ["Our DFT code, r²SCAN single point with Bader charges (9 atoms, 768 k-points): 33 s on 4 vCPUs (AMD EPYC)."]}}